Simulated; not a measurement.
{"material": "Zr₆FeAl₂ on β-Ga₂O₃(001)", "family": "contacts to zinc oxide and gallium oxide", "design": {"semiconductor": "beta-Ga2O3", "face": "(001)", "contact": "Zr6FeAl2"}, "name": "Zr₆FeAl₂ on β-Ga₂O₃(001)", "semiconductor": "beta-Ga2O3", "semiconductor_face": "(001)", "contact": "Zr6FeAl2", "contact_structure": "relaxed from COD 8104156", "contact_space_group": "P-62m", "spin": "none, so any magnetic order is left out", "terminating_element": null, "segregated_element": null, "method": "Periodic cells of alternating semiconductor and contact, each with two interfaces and its own orientation of the contact, which takes the strain. The learned potential PET-MAD chose each cell's endings and arrangement. The DFT code then relaxed all but the semiconductor's middle in r²SCAN (PAW, 480 eV). A barrier joins r²SCAN's Fermi level to the bulk's HSE06 band edges through the electrostatic potential in that middle. It and the interface energy are means of the cell's two interfaces. The interface energy is against the bulk semiconductor and the strained contact, whose strain energy is the learned potential's, at the chemical potentials given, which are in the middle of any range that is left free, and against the pure element for any added atoms. That with no reservoir has each cell at the potentials that favour it least, of those that the two crystals allow. A relaxation has settled once its forces are under 0.12 eV/Å and the next step promises under 0.03 eV, or once they are under 0.35 eV/Å and two steps have gained under 0.03 eV.", "check_against_measurements": {"summary": "This method failed its comparison with measurements on such contacts. Against published electron barriers of 28 contacts on ZnO and β-Ga₂O₃, it was 0.57 eV off (root mean square), and 0.28 eV too low on average. The difference between two contacts was 0.75 eV off, which is worse than the 0.25 eV of predicting none, as it makes barriers vary with the metal far more than measured ones do. Compounds and interface energies are unchecked. That comparison came before the search was made to favour stoichiometric faces, and a rerun of most of its cases was still worse than predicting none. The calculated gaps of ZnO and β-Ga₂O₃ are only 2.50 and 4.19 eV, against a measured 3.35 (as quoted in Allen's thesis, University of Canterbury, 2008) and 4.88 (as quoted by Mock et al., Physical Review B 96, 245205, 2017), so hole barriers are probably too low. So these values are this method's, and aren't known to be a real contact's.", "properties": {}}, "notes": ["every interface is clean and at 0 K; the search lets the outer 3 to 4 Å of each crystal mix, which for a reactive metal can take up most or all of the contact, as that may be only 11 Å thick", "the search is short and can miss the lowest arrangement, and the barriers have no image lowering or band bending", "the k-mesh is shifted to leave out the zone's centre, so states at a band's very edge aren't sampled; a negative barrier means that the Fermi level lies in the band, and its size is rough", "in choosing the cells, any more or less O than a stoichiometric face has was priced at whichever end of the semiconductor's range of chemical potentials favours it least"], "caution": "Some of these results are doubtful; see the notes after them.", "electron_barrier_eV": -0.12, "hole_barrier_eV": 4.31, "hse06_band_gap_eV": 4.19, "interface_energy_J_per_m2": -2.74, "interface_energy_with_no_reservoir_J_per_m2": -0.81, "values_are": "means over the cells", "cells_without_a_result": 0, "barrier_standard_error_eV": 0.27, "barrier_standard_error_is": "from the 0.27 eV by which such a contact's cells usually scatter", "chemical_potentials_against_the_elements_eV": {"Ga": -2.61, "O": -1.74, "Zr": -0.14, "Fe": -0.82, "Al": -0.41}, "cells": [{"contact_face": "(10-10)", "contact_strains_percent": [-1.1, -5.2], "area_angstrom2": 74.5, "formula": "Al12Fe6Ga64O106Zr38", "electron_barrier_eV": -0.12, "hole_barrier_eV": 4.31, "interface_energy_J_per_m2": -2.74, "rough_electron_barriers_at_the_semiconductors_upper_and_lower_faces_from_the_field_in_its_middle_eV": [-0.34, 0.1], "k_mesh": [4, 4, 1], "largest_force_eV_per_angstrom": 0.112, "relaxation_settled": true, "thickest_mixed_layer_angstrom": 2.1, "contact_atoms": 56, "contact_atoms_over_3.6_angstrom_from_the_semiconductors": 23, "structure_from_the_learned_potential": {"lattice_angstrom": [[4.557, 6.128, 0.0], [-7.596, 6.128, 0.0], [-2.444, 3.609, 38.708]], "species": ["Zr", "Zr", "Zr", "Al", "Al", "Al", "Zr", "O", "Zr", "O", "O", "Zr", "Zr", "Zr", "Zr", "Zr", "O", "O", "O", "O", "O", "O", "Ga", "Ga", "O", "Ga", "O", "O", "O", "Ga", "Ga", "Ga", "Ga", "Ga", "O", "O", "O", "O", "O", "O", "O", "O", "Ga", "Ga", "Ga", "Ga", "O", "O", "O", "O", "Ga", "Ga", "Ga", "Ga", "O", "O", "O", "O", "O", "O", "O", "O", "Ga", "Ga", "Ga", "Ga", "O", "O", "O", "O", "Ga", "Ga", "Ga", "Ga", "O", "O", "O", "O", "O", "O", "O", "O", "Ga", "Ga", "Ga", "Ga", "O", "O", "O", "O", "Ga", "Ga", "Ga", "Ga", "O", "O", "O", "O", "O", "O", "O", "O", "Ga", "Ga", "Ga", "Ga", "O", "O", "O", "O", "Ga", "Ga", "Ga", "Ga", "O", "O", "O", "O", "O", "O", "O", "O", "Ga", "Ga", "Ga", "Ga", "O", "O", "O", "O", "Ga", "Ga", "Ga", "Ga", "O", "O", "O", "O", "O", "O", "O", "O", "Ga", "Ga", "Ga", "Ga", "O", "O", "O", "O", "Ga", "Ga", "Ga", "Ga", "O", "O", "O", "O", "O", "O", "O", "O", "Ga", "Ga", "Ga", "Ga", "O", "Ga", "O", "Ga", "Ga", "Ga", "O", "O", "O", "O", "O", "O", "O", "O", "O", "Al", "Zr", "Al", "Al", "Zr", "Zr", "Zr", "O", "O", "Fe", "Fe", "Zr", "Zr", "Zr", "Zr", "Zr", "Fe", "Zr", "Zr", "Zr", "Zr", "Al", "Al", "Al", "Zr", "Zr", "Zr", "Zr", "Zr", "Zr", "Al", "Al", "Al", "Zr", "Zr", "Zr", "Zr", "Zr", "Zr", "Fe", "Fe", "Fe", "Zr", "Zr", "Zr"], "cartesian_positions_angstrom": [[2.407, 6.022, -15.024], [-2.596, 9.876, -14.987], [0.061, 8.203, -14.841], [-4.049, 7.443, -14.67], [-1.702, 5.909, -14.522], [1.297, 3.436, -14.572], [-6.785, 6.802, -14.393], [-3.322, 3.763, -14.226], [-1.491, 2.852, -13.828], [-0.978, 0.875, -13.351], [-2.074, 11.117, -13.29], [-4.494, 5.061, -12.998], [0.184, 5.188, -12.477], [-2.088, 7.67, -12.357], [3.546, 5.12, -12.282], [-5.086, 8.071, -12.061], [-1.255, 3.749, -11.948], [1.742, 3.938, -11.583], [-3.643, 6.467, -11.433], [-6.158, 6.485, -10.85], [-0.097, 6.196, -10.747], [3.003, 6.218, -10.672], [-0.055, 9.578, -10.621], [-3.086, 9.58, -10.286], [-1.657, 8.288, -10.19], [-1.62, 3.308, -10.178], [1.403, 8.466, -10.021], [-4.642, 8.422, -9.848], [-0.085, 2.369, -9.827], [1.43, 3.352, -9.784], [-0.015, 0.457, -9.521], [1.516, 6.633, -9.516], [-4.686, 6.48, -9.532], [-1.434, 6.599, -9.331], [-4.61, 4.643, -8.977], [-1.638, 4.715, -8.96], [-3.038, 10.796, -8.83], [1.472, 4.79, -8.724], [-3.082, 6.73, -8.239], [3.042, 6.77, -8.128], [-6.108, 6.733, -8.129], [0.007, 6.765, -8.097], [-3.075, 4.81, -7.499], [-1.536, 10.928, -7.467], [3.063, 4.888, -7.377], [0.029, 4.885, -7.296], [-1.547, 9.003, -7.271], [-3.021, 2.922, -7.212], [-4.591, 9.073, -7.171], [0.024, 2.965, -7.142], [-3.077, 8.066, -6.84], [-1.502, 1.968, -6.801], [-6.081, 8.05, -6.78], [0.002, 8.143, -6.788], [-3.015, 11.321, -6.274], [-4.568, 5.133, -6.325], [1.549, 5.272, -6.232], [-1.552, 5.197, -6.308], [-0.004, 7.624, -5.055], [-1.515, 1.499, -5.051], [-3.045, 7.609, -5.079], [-6.077, 7.589, -5.037], [-3.038, 10.878, -4.484], [-4.557, 4.751, -4.484], [1.519, 4.751, -4.484], [-1.519, 4.751, -4.484], [0.0, 3.757, -4.196], [-4.557, 9.885, -4.196], [-3.038, 3.757, -4.196], [-1.519, 9.885, -4.196], [0.0, 1.848, -3.866], [-4.557, 7.976, -3.866], [1.519, 7.976, -3.866], [-1.519, 7.976, -3.866], [-3.038, 12.213, -3.178], [-4.557, 6.085, -3.178], [1.519, 6.085, -3.178], [-1.519, 6.085, -3.178], [0.0, 8.141, -2.462], [-1.519, 2.013, -2.462], [-3.038, 8.141, -2.462], [-6.076, 8.141, -2.462], [0.0, 6.251, -1.775], [3.038, 6.251, -1.775], [-3.038, 6.251, -1.775], [-6.076, 6.251, -1.775], [0.0, 4.341, -1.445], [3.038, 4.341, -1.445], [-3.038, 4.341, -1.445], [-1.519, 10.469, -1.445], [0.0, 9.476, -1.156], [-1.519, 3.348, -1.156], [-3.038, 9.476, -1.156], [1.519, 3.348, -1.156], [0.0, 0.476, -0.616], [-4.557, 6.604, -0.616], [1.519, 6.604, -0.616], [-1.519, 6.604, -0.616], [0.0, 9.008, 0.616], [-1.519, 2.88, 0.616], [-3.038, 9.008, 0.616], [1.519, 2.88, 0.616], [0.0, 0.008, 1.156], [-4.557, 6.136, 1.156], [1.519, 6.136, 1.156], [-1.519, 6.136, 1.156], [0.0, 5.143, 1.445], [3.038, 5.143, 1.445], [-3.038, 5.143, 1.445], [-6.076, 5.143, 1.445], [0.0, 3.233, 1.775], [-4.557, 9.361, 1.775], [-3.038, 3.233, 1.775], [-1.519, 9.361, 1.775], [0.0, 1.343, 2.462], [-4.557, 7.471, 2.462], [1.519, 7.471, 2.462], [-1.519, 7.471, 2.462], [0.0, 9.527, 3.178], [-1.519, 3.399, 3.178], [-3.038, 9.527, 3.178], [1.519, 3.399, 3.178], [0.0, 7.636, 3.866], [-1.519, 1.509, 3.866], [-3.038, 7.636, 3.866], [-6.076, 7.636, 3.866], [0.0, 5.727, 4.196], [3.038, 5.727, 4.196], [-3.038, 5.727, 4.196], [-6.076, 5.727, 4.196], [-4.557, 4.734, 4.484], [-1.519, 4.734, 4.484], [-3.038, 10.861, 4.484], [1.519, 4.734, 4.484], [0.002, 1.855, 5.072], [-4.56, 8.002, 5.07], [1.524, 8.017, 5.047], [-1.523, 8.013, 5.058], [-4.557, 4.284, 6.284], [-1.52, 4.252, 6.259], [-3.04, 10.4, 6.286], [1.527, 4.268, 6.295], [1.522, 7.545, 6.788], [0.001, 1.371, 6.815], [-1.507, 7.563, 6.811], [-4.57, 7.559, 6.825], [0.008, 6.557, 7.12], [3.02, 6.554, 7.218], [-6.065, 6.563, 7.248], [-3.038, 6.597, 7.236], [-3.032, 4.648, 7.383], [-0.001, 4.644, 7.38], [3.04, 4.637, 7.421], [-1.512, 10.765, 7.421], [-3.017, 2.74, 8.154], [0.032, 2.692, 8.183], [-1.52, 8.883, 8.19], [-4.61, 8.875, 8.232], [-1.456, 4.801, 8.748], [-3.025, 10.964, 8.801], [-4.539, 4.785, 8.854], [1.472, 4.76, 8.908], [-1.516, 2.984, 9.393], [-3.07, 9.024, 9.506], [0.038, 9.094, 9.558], [1.408, 2.898, 9.62], [-0.038, 7.228, 9.78], [-1.666, 6.27, 9.937], [3.1, 7.108, 10.006], [-4.128, 6.237, 9.998], [1.44, 6.193, 10.036], [-7.44, 6.072, 10.148], [-5.889, 7.13, 10.221], [-2.917, 3.216, 10.853], [-0.282, 3.019, 10.864], [-0.76, 9.625, 11.268], [2.172, 3.432, 11.34], [-1.108, 5.623, 11.591], [-3.094, 11.173, 11.687], [-4.074, 5.892, 11.934], [1.737, 5.985, 11.901], [-2.346, 9.42, 12.014], [-1.764, 1.856, 12.085], [-3.929, 4.058, 12.276], [2.921, 4.686, 12.442], [-5.102, 7.851, 12.596], [0.18, 4.3, 12.607], [-2.21, 6.309, 13.179], [1.205, 8.294, 13.423], [-6.244, 6.43, 13.716], [-3.165, 8.514, 14.091], [2.028, 3.812, 14.608], [1.833, 6.526, 14.733], [-0.614, 8.611, 14.727], [-2.233, 3.632, 14.749], [0.291, 1.792, 14.781], [-3.067, 10.912, 14.747], [-0.419, 5.529, 14.845], [-4.734, 5.621, 14.958], [-2.149, 6.42, 16.457], [-4.562, 8.437, 16.396], [0.429, 4.233, 16.674], [-3.801, 3.975, 17.136], [-6.485, 6.267, 17.118], [-1.444, 2.003, 17.114], [-1.953, 9.499, 17.477], [3.092, 5.24, 17.589], [0.47, 7.276, 17.574], [-4.286, 6.263, 18.938], [0.823, 2.242, 19.03], [-1.731, 4.324, 19.042], [-1.687, 7.262, 19.471], [-4.025, 9.094, 19.515], [0.975, 5.085, 19.475], [0.052, 9.501, 20.138], [-2.427, 11.542, 20.015], [2.581, 7.475, 20.03], [-2.81, 5.641, 21.741], [-5.374, 7.714, 22.061], [-0.209, 3.49, 21.711], [-5.372, 5.104, 21.953], [-0.276, 0.851, 21.843], [-2.633, 3.048, 21.976], [-2.446, 8.73, 22.02], [2.786, 4.747, 21.71], [0.137, 6.688, 21.686]]}, "structure_relaxed_in_r2scan": {"lattice_angstrom": [[4.557, 6.128, 0.0], [-7.596, 6.128, 0.0], [-2.431, 3.693, 38.702]], "species": ["Zr", "Zr", "Zr", "Al", "Al", "Al", "Zr", "O", "Zr", "O", "O", "Zr", "Zr", "Zr", "Zr", "Zr", "O", "O", "O", "O", "O", "O", "Ga", "Ga", "O", "Ga", "O", "O", "O", "Ga", "Ga", "Ga", "Ga", "Ga", "O", "O", "O", "O", "O", "O", "O", "O", "Ga", "Ga", "Ga", "Ga", "O", "O", "O", "O", "Ga", "Ga", "Ga", "Ga", "O", "O", "O", "O", "O", "O", "O", "O", "Ga", "Ga", "Ga", "Ga", "O", "O", "O", "O", "Ga", "Ga", "Ga", "Ga", "O", "O", "O", "O", "O", "O", "O", "O", "Ga", "Ga", "Ga", "Ga", "O", "O", "O", "O", "Ga", "Ga", "Ga", "Ga", "O", "O", "O", "O", "O", "O", "O", "O", "Ga", "Ga", "Ga", "Ga", "O", "O", "O", "O", "Ga", "Ga", "Ga", "Ga", "O", "O", "O", "O", "O", "O", "O", "O", "Ga", "Ga", "Ga", "Ga", "O", "O", "O", "O", "Ga", "Ga", "Ga", "Ga", "O", "O", "O", "O", "O", "O", "O", "O", "Ga", "Ga", "Ga", "Ga", "O", "O", "O", "O", "Ga", "Ga", "Ga", "Ga", "O", "O", "O", "O", "O", "O", "O", "O", "Ga", "Ga", "Ga", "Ga", "O", "Ga", "O", "Ga", "Ga", "Ga", "O", "O", "O", "O", "O", "O", "O", "O", "O", "Al", "Zr", "Al", "Al", "Zr", "Zr", "Zr", "O", "O", "Fe", "Fe", "Zr", "Zr", "Zr", "Zr", "Zr", "Fe", "Zr", "Zr", "Zr", "Zr", "Al", "Al", "Al", "Zr", "Zr", "Zr", "Zr", "Zr", "Zr", "Al", "Al", "Al", "Zr", "Zr", "Zr", "Zr", "Zr", "Zr", "Fe", "Fe", "Fe", "Zr", "Zr", "Zr"], "cartesian_positions_angstrom": [[2.397, 5.973, -15.021], [-2.673, 9.828, -14.914], [0.006, 8.154, -14.883], [-4.06, 7.363, -14.678], [-1.75, 5.844, -14.56], [1.399, 3.377, -14.556], [-6.814, 6.77, -14.397], [-3.368, 3.657, -14.193], [-1.487, 2.841, -13.872], [-1.034, 0.863, -13.366], [-2.108, 11.119, -13.211], [-4.516, 5.007, -13.048], [0.195, 5.168, -12.519], [-2.157, 7.632, -12.424], [3.546, 5.129, -12.281], [-5.048, 8.077, -12.114], [-1.272, 3.732, -11.957], [1.744, 3.952, -11.547], [-3.662, 6.439, -11.385], [-6.188, 6.556, -10.809], [-0.046, 6.138, -10.691], [3.013, 6.239, -10.634], [-0.061, 9.536, -10.626], [-3.064, 9.592, -10.29], [-1.631, 8.266, -10.212], [-1.62, 3.319, -10.198], [1.403, 8.476, -9.971], [-4.602, 8.438, -9.81], [-0.097, 2.411, -9.726], [1.455, 3.341, -9.802], [-0.016, 0.486, -9.519], [1.513, 6.62, -9.542], [-4.672, 6.488, -9.601], [-1.407, 6.591, -9.353], [-4.607, 4.679, -8.924], [-1.628, 4.713, -8.926], [-3.042, 10.815, -8.78], [1.486, 4.762, -8.688], [-3.046, 6.743, -8.212], [3.027, 6.778, -8.089], [-6.104, 6.751, -8.099], [0.001, 6.766, -8.068], [-3.085, 4.836, -7.514], [-1.529, 10.968, -7.473], [3.069, 4.902, -7.386], [0.028, 4.887, -7.312], [-1.539, 9.037, -7.201], [-3.03, 2.951, -7.136], [-4.581, 9.085, -7.094], [0.02, 2.979, -7.048], [-3.066, 8.07, -6.851], [-1.509, 1.98, -6.8], [-6.078, 8.059, -6.78], [0.001, 8.139, -6.791], [-3.017, 11.346, -6.243], [-4.564, 5.168, -6.29], [1.544, 5.276, -6.214], [-1.547, 5.204, -6.284], [-0.003, 7.639, -5.031], [-1.518, 1.513, -5.026], [-3.04, 7.629, -5.056], [-6.075, 7.607, -5.012], [-3.038, 10.878, -4.484], [-4.557, 4.751, -4.484], [1.519, 4.751, -4.484], [-1.519, 4.751, -4.484], [0.0, 3.757, -4.196], [-4.557, 9.885, -4.196], [-3.038, 3.757, -4.196], [-1.519, 9.885, -4.196], [0.0, 1.848, -3.866], [-4.557, 7.976, -3.866], [1.519, 7.976, -3.866], [-1.519, 7.976, -3.866], [-3.038, 12.213, -3.178], [-4.557, 6.085, -3.178], [1.519, 6.085, -3.178], [-1.519, 6.085, -3.178], [0.0, 8.141, -2.462], [-1.519, 2.013, -2.462], [-3.038, 8.141, -2.462], [-6.076, 8.141, -2.462], [0.0, 6.251, -1.775], [3.038, 6.251, -1.775], [-3.038, 6.251, -1.775], [-6.076, 6.251, -1.775], [0.0, 4.341, -1.445], [3.038, 4.341, -1.445], [-3.038, 4.341, -1.445], [-1.519, 10.469, -1.445], [0.0, 9.476, -1.156], [-1.519, 3.348, -1.156], [-3.038, 9.476, -1.156], [1.519, 3.348, -1.156], [0.0, 0.476, -0.616], [-4.557, 6.604, -0.616], [1.519, 6.604, -0.616], [-1.519, 6.604, -0.616], [0.0, 9.008, 0.616], [-1.519, 2.88, 0.616], [-3.038, 9.008, 0.616], [1.519, 2.88, 0.616], [0.0, 0.008, 1.156], [-4.557, 6.136, 1.156], [1.519, 6.136, 1.156], [-1.519, 6.136, 1.156], [0.0, 5.143, 1.445], [3.038, 5.143, 1.445], [-3.038, 5.143, 1.445], [-6.076, 5.143, 1.445], [0.0, 3.233, 1.775], [-4.557, 9.361, 1.775], [-3.038, 3.233, 1.775], [-1.519, 9.361, 1.775], [0.0, 1.343, 2.462], [-4.557, 7.471, 2.462], [1.519, 7.471, 2.462], [-1.519, 7.471, 2.462], [0.0, 9.527, 3.178], [-1.519, 3.399, 3.178], [-3.038, 9.527, 3.178], [1.519, 3.399, 3.178], [0.0, 7.636, 3.866], [-1.519, 1.509, 3.866], [-3.038, 7.636, 3.866], [-6.076, 7.636, 3.866], [0.0, 5.727, 4.196], [3.038, 5.727, 4.196], [-3.038, 5.727, 4.196], [-6.076, 5.727, 4.196], [-4.557, 4.734, 4.484], [-1.519, 4.734, 4.484], [-3.038, 10.861, 4.484], [1.519, 4.734, 4.484], [0.001, 1.843, 5.048], [-4.56, 7.99, 5.042], [1.523, 8.0, 5.024], [-1.521, 8.0, 5.032], [-4.553, 4.284, 6.265], [-1.513, 4.246, 6.242], [-3.038, 10.399, 6.266], [1.532, 4.272, 6.278], [1.521, 7.54, 6.79], [0.003, 1.379, 6.821], [-1.502, 7.565, 6.81], [-4.565, 7.574, 6.826], [0.007, 6.538, 7.048], [3.024, 6.544, 7.168], [-6.059, 6.558, 7.185], [-3.036, 6.583, 7.156], [-3.028, 4.636, 7.387], [0.006, 4.632, 7.394], [3.044, 4.623, 7.438], [-1.509, 10.761, 7.429], [-3.005, 2.742, 8.116], [0.027, 2.7, 8.164], [-1.501, 8.89, 8.151], [-4.603, 8.878, 8.202], [-1.47, 4.802, 8.726], [-3.013, 10.974, 8.776], [-4.531, 4.787, 8.842], [1.478, 4.771, 8.895], [-1.533, 2.975, 9.409], [-3.072, 9.008, 9.52], [0.032, 9.086, 9.586], [1.37, 2.92, 9.681], [-0.038, 7.208, 9.699], [-1.659, 6.261, 9.955], [3.12, 7.116, 10.01], [-4.1, 6.257, 9.997], [1.448, 6.199, 10.063], [-7.437, 6.067, 10.149], [-5.885, 7.131, 10.195], [-2.946, 3.17, 10.787], [-0.278, 3.102, 10.822], [-0.757, 9.591, 11.301], [2.208, 3.407, 11.339], [-1.068, 5.732, 11.619], [-3.113, 11.142, 11.653], [-4.081, 5.852, 11.872], [1.733, 5.952, 11.883], [-2.327, 9.466, 12.096], [-1.722, 1.854, 12.152], [-3.873, 4.025, 12.25], [2.9, 4.674, 12.471], [-5.117, 7.827, 12.582], [0.12, 4.299, 12.677], [-2.274, 6.297, 13.174], [1.22, 8.223, 13.479], [-6.224, 6.412, 13.7], [-3.137, 8.497, 14.09], [2.051, 3.883, 14.684], [1.835, 6.51, 14.815], [-0.626, 8.523, 14.77], [-2.281, 3.635, 14.731], [0.323, 1.782, 14.763], [-3.086, 10.884, 14.828], [-0.477, 5.542, 14.899], [-4.79, 5.588, 15.002], [-2.199, 6.381, 16.46], [-4.576, 8.451, 16.423], [0.389, 4.239, 16.69], [-3.786, 3.921, 17.151], [-6.535, 6.308, 17.139], [-1.448, 1.971, 17.107], [-1.956, 9.511, 17.504], [3.074, 5.215, 17.627], [0.451, 7.23, 17.62], [-4.298, 6.265, 18.914], [0.805, 2.256, 19.056], [-1.734, 4.285, 19.098], [-1.702, 7.239, 19.494], [-4.027, 9.09, 19.551], [0.951, 5.069, 19.493], [0.016, 9.514, 20.13], [-2.443, 11.558, 20.036], [2.561, 7.482, 20.034], [-2.82, 5.638, 21.743], [-5.372, 7.716, 22.018], [-0.2, 3.494, 21.765], [-5.349, 5.104, 21.893], [-0.316, 0.914, 21.826], [-2.656, 3.079, 21.911], [-2.424, 8.705, 22.034], [2.758, 4.776, 21.692], [0.166, 6.662, 21.664]]}}], "notes_on_the_results": {"notes": ["in cell 1 one or more of the contact's atoms have at least four O neighbours, as in their oxide, which the mixed layer's thickness can miss; the barrier is that of this reacted interface", "in cell 1 the two interfaces together hold much more O than the semiconductor's formula gives, as the search could add and remove atoms; a real contact with less O to draw on could have another barrier", "at electron barriers under 0.31 eV the Fermi level is inside r²SCAN's own conduction band, whose electrons may hold the barrier up", "in its cell the two crystals have mixed, so the interface isn't abrupt: the barrier there is that of the mixed layer found, and not of the contact's own crystal and face, and the interface energy includes the heat of that reaction, as far as this thin cell and short search let it go", "the search could add or remove atoms at the chemical potentials given, as if from a reservoir, and the interface energy includes what that gained; had the two crystals been their only source, with pure elements left over, the same cells would give −0.81 J/m², or less if those elements reacted in turn", "the valence edge is the highest level on the k-mesh, without spin–orbit coupling, so the gap and the hole barrier may be a little over this method's converged values"]}, "run_times": ["structure search with the learned potential PET-MAD (226 atoms): 1,239 s on 16 vCPUs (AMD EPYC).", "r²SCAN relaxation (226 atoms): 851 s on 16 vCPUs (Intel Xeon).", "r²SCAN single point (226 atoms): 1,328 s on 60 vCPUs (Intel Xeon)."]}